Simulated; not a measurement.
{"material": "amorphous SiO₂/largely crystalline HfO₂ with an oxide layer of 75% Dy and 25% Sc", "family": "dipole layers between amorphous silica and largely crystalline hafnia", "design": {"dopant": "Sc", "codopant": "Dy", "share": 75}, "added_cations_1e14_per_cm2": {"Dy": 5.44, "Sc": 1.81}, "method": "Learned potentials made this structure. NEP89 quenched the two films, and PET-MAD relaxed them, and then, with every mass set to 25 u, melted the middle of the stack at 5000 K, held it at 3200 K for 4.5 ps, cooled it to 1400 K in 9 ps and then to 100 K, and relaxed it. r²SCAN in our DFT code at 500 eV (PAW, Γ point, dipole correction) then relaxed it for up to 12 steps, towards 0.12 eV/Å. Atoms tagged 0 stayed where the potentials put them, and those tagged 2 moved as one body. The undoped stacks' and crystalline oxides' values were calculated beforehand in our DFT code, with the same PAW files. A threshold shift is the vacuum step of a blank, which is the same stack with a layer of HfO₂, less this stack's. The learned potential is poor for open 4f shells, so it melted Y in place of Dy, and only the DFT relaxation tells the two apart. There Dy is trivalent, with its 4f electrons held in the core, so their levels are left out of the gap.", "check_against_measurements": "This method missed its check: for six elements, differences between mean shifts were 0.32 V off, where 0.25 was allowed and predicting no change gives 0.44. That supports a large change's direction, and not its size. The other quantities are unchecked. Measured with Dy alone, in other stacks: about −0.25 V from a 1 nm cap, of which an unknown share reached the interface (Van Elshocht et al., Journal of Vacuum Science and Technology B 27, 209, 2009). Measured with Sc alone, in other stacks: −0.05 V for a whole film of its oxide, with fixed charge taken out (Adachi et al., ECS Transactions 11(4), 157, 2007).", "limits": "There is no silicon channel, gate metal or fixed charge, and the layer was put at the interface by hand. The potentials have no explicit long-range electrostatics. PET-MAD's energies favour large dipoles more than r²SCAN's do, so it probably exaggerates differences between layers. The slab's free faces can set its gap. The melt's height is fixed by an assumed volume for each oxide, which the added thickness mostly repeats.", "note": "This is one small glass. Its step scatters from glass to glass by 0.6 to 1.2 V, depending on the layer, so only the mean of many is a prediction. A state's shares are as our DFT code divides it among the atoms, and another division would give other shares.", "caution": "Some of these results are doubtful; see the notes after them.", "zero_of_the_shifts": "The blank only adds HfO₂ to HfO₂, which should shift nothing, yet its vacuum step lies 0.26 ± 0.05 V from that of the stack with no layer, for an unknown cause. So the zero of these shifts is unsure by about that much, and those from the blank were mostly more negative than the measured ones.", "threshold_shift_of_all_cells_V": {"mean": -0.432, "standard_error": 0.078, "cells": 127, "mean_from_the_stack_with_no_layer": -0.169}, "r2SCAN": {"vacuum_step_hafnia_less_silica_eV": -2.32, "slab_gap_eV": 3.631, "highest_filled_state_shares": {"O": 0.95, "Si": 0.03, "Hf": 0.0, "Sc": 0.0, "Dy": 0.01}, "lowest_empty_state_shares": {"O": 0.48, "Si": 0.0, "Hf": 0.42, "Sc": 0.0, "Dy": 0.1}, "threshold_shift_V": 0.924, "largest_force_left_eV_per_angstrom": 0.219, "dopants": {"Dy": {"effective_coordination_number": 5.53, "oxygen_bond_angstrom": 2.285, "share_of_its_oxygens_on_Si": 0.4, "share_of_its_oxygens_on_Hf": 0.63}, "Sc": {"effective_coordination_number": 4.2, "oxygen_bond_angstrom": 2.033, "share_of_its_oxygens_on_Si": 0.56, "share_of_its_oxygens_on_Hf": 0.44}}, "Si_O_Si_bridges": 40, "oxygens_on_one_Si": 16, "O_O_bonds": 0}, "structure_from_the_learned_potentials": {"cell_angstrom": [10.5, 10.5, 29.0], "elements": "O O Si O Si O O O O O Si Si O O O O O O O Si O O Si O O O O O Si O O O O Si O Si O Si O O Si O O O Si O O O Si O Si Si Si Si Si O O O O O O O O O Si Si Si Si O Si O Si O O O Hf O O O O O O O Hf Hf O O O O O Hf Hf O O O O O O Hf Hf O O Hf O Hf O O Hf Hf O Hf Hf O O Hf O Hf O O Hf O O O O O O Hf O Hf O O Hf O O O Hf O Hf Hf O O Hf Hf O Sc O O Dy O O Dy Dy O Dy O O O Dy O O Sc Dy O O", "tags": "11101100100001111100010011001010101110101001101101000000001100000111111121221212111222211121221111211111122112211222122221212222112211121122211211111111111111111111", "positions_angstrom": [[2.581, 3.582, 11.836], [10.202, 4.337, 9.377], [1.236, 0.688, 9.221], [2.556, 7.418, 8.701], [0.74, 9.514, 13.936], [7.277, 1.767, 13.272], [2.048, 0.667, 7.874], [3.734, 3.728, 5.94], [1.377, 9.672, 9.779], [0.396, 8.59, 7.656], [4.088, 7.032, 8.35], [5.14, 9.681, 6.821], [4.251, 5.845, 7.263], [0.621, 8.348, 12.822], [7.223, 6.614, 14.203], [4.828, 1.39, 14.223], [0.344, 7.449, 10.21], [0.309, 5.65, 12.204], [7.866, 5.01, 7.551], [4.957, 4.532, 6.625], [5.914, 10.472, 8.023], [8.119, 0.054, 9.417], [1.022, 4.642, 8.514], [4.654, 8.32, 7.56], [4.639, 2.132, 10.751], [6.497, 8.828, 10.176], [7.579, 8.41, 7.852], [7.849, 2.363, 8.29], [5.944, 2.482, 13.781], [9.134, 9.117, 5.779], [2.901, 1.056, 12.534], [1.551, 3.405, 7.602], [6.902, 3.912, 10.06], [1.189, 8.236, 9.004], [8.857, 7.338, 12.092], [10.456, 7.196, 11.793], [6.424, 6.611, 11.709], [7.139, 3.821, 8.37], [4.636, 8.561, 11.92], [9.204, 5.132, 5.408], [3.021, 4.976, 10.938], [6.347, 9.361, 5.746], [3.873, 10.435, 6.148], [2.178, 5.036, 9.569], [7.692, 6.317, 12.674], [7.524, 7.031, 5.665], [6.152, 3.366, 15.21], [4.504, 4.632, 10.447], [2.306, 0.413, 6.29], [1.986, 1.72, 10.195], [7.704, 5.474, 6.003], [7.001, 9.549, 8.846], [0.225, 5.644, 5.796], [2.143, 3.384, 6.06], [7.676, 8.526, 6.226], [5.615, 3.677, 7.841], [6.231, 4.824, 5.596], [2.024, 1.841, 5.557], [4.858, 6.924, 9.723], [10.278, 1.218, 8.826], [0.423, 7.21, 5.34], [0.58, 5.734, 7.39], [1.295, 9.807, 5.624], [1.266, 4.502, 5.231], [0.193, 8.676, 6.064], [5.572, 7.739, 10.928], [5.534, 3.537, 10.963], [8.789, 1.519, 9.384], [5.604, 3.576, 12.596], [0.303, 9.878, 16.774], [2.938, 6.108, 12.034], [3.084, 2.066, 11.305], [9.213, 6.809, 21.934], [2.162, 6.758, 18.755], [7.463, 9.562, 23.708], [5.716, 8.273, 23.328], [7.391, 3.02, 18.902], [2.218, 4.289, 21.744], [1.018, 3.692, 17.7], [3.967, 1.879, 23.767], [5.128, 2.914, 17.567], [3.364, 5.17, 17.543], [10.423, 9.178, 15.353], [9.22, 3.03, 23.332], [0.465, 0.445, 22.234], [5.721, 4.281, 21.748], [0.469, 1.879, 23.761], [4.324, 5.884, 14.931], [3.928, 8.516, 19.594], [9.214, 8.085, 19.262], [9.214, 8.274, 23.326], [9.068, 4.146, 19.6], [3.96, 9.563, 23.702], [7.464, 7.122, 23.755], [4.314, 0.741, 20.101], [2.729, 2.777, 19.356], [9.214, 5.313, 17.862], [1.295, 8.868, 17.56], [7.465, 5.69, 22.228], [5.85, 7.027, 15.539], [7.404, 0.163, 20.133], [9.982, 2.34, 19.385], [4.571, 6.768, 18.612], [0.375, 5.215, 20.108], [2.172, 4.752, 19.326], [3.962, 7.124, 23.754], [3.965, 4.319, 23.7], [1.156, 1.815, 18.62], [7.895, 6.824, 18.406], [0.461, 9.564, 23.699], [3.964, 5.692, 22.228], [10.384, 4.453, 16.285], [1.098, 0.858, 16.742], [7.469, 1.877, 23.769], [3.966, 0.445, 22.24], [0.467, 4.32, 23.696], [4.413, 4.234, 16.114], [5.719, 9.532, 21.75], [2.216, 6.812, 21.93], [5.72, 3.027, 23.335], [2.218, 1.559, 21.946], [1.036, 5.994, 15.606], [5.715, 6.806, 21.938], [7.841, 0.994, 15.798], [2.213, 9.535, 21.744], [9.217, 4.284, 21.745], [2.218, 3.031, 23.33], [5.718, 1.556, 21.953], [5.553, 9.768, 19.587], [6.13, 0.125, 17.784], [9.216, 1.56, 21.948], [7.467, 0.442, 22.241], [4.054, 5.296, 20.056], [7.657, 5.58, 20.056], [6.278, 7.856, 19.12], [2.214, 8.276, 23.324], [6.05, 5.869, 17.301], [7.06, 2.507, 16.968], [0.464, 5.694, 22.222], [7.47, 4.318, 23.703], [9.209, 9.535, 21.748], [9.176, 9.982, 19.573], [7.052, 9.782, 16.301], [0.466, 7.124, 23.75], [9.359, 4.126, 11.104], [8.21, 4.798, 12.55], [8.977, 2.218, 10.838], [1.998, 5.138, 13.681], [0.202, 0.545, 13.675], [0.626, 0.081, 19.918], [5.094, 2.905, 19.759], [9.087, 2.017, 14.226], [2.296, 9.714, 14.429], [1.82, 8.585, 19.77], [2.999, 3.502, 15.029], [0.409, 3.376, 14.572], [8.71, 3.348, 16.128], [2.088, 1.628, 14.516], [5.726, 9.049, 15.034], [7.609, 7.926, 16.679], [2.249, 7.134, 16.772], [4.281, 9.906, 13.426], [4.144, 7.728, 16.893], [9.413, 10.214, 17.575]]}, "structure_after_r2SCAN": {"cell_angstrom": [10.5, 10.5, 29.0], "elements": "O O Si O Si O O O O O Si Si O O O O O O O Si O O Si O O O O O Si O O O O Si O Si O Si O O Si O O O Si O O O Si O Si Si Si Si Si O O O O O O O O O Si Si Si Si O Si O Si O O O Hf O O O O O O O Hf Hf O O O O O Hf Hf O O O O O O Hf Hf O O Hf O Hf O O Hf Hf O Hf Hf O O Hf O Hf O O Hf O O O O O O Hf O Hf O O Hf O O O Hf O Hf Hf O O Hf Hf O Sc O O Dy O O Dy Dy O Dy O O O Dy O O Sc Dy O O", "tags": "11101100100001111100010011001010101110101001101101000000001100000111111121221212111222211121221111211111122112211222122221212222112211121122211211111111111111111111", "positions_angstrom": [[2.651, 3.51, 11.731], [10.191, 4.279, 9.331], [1.162, 0.665, 9.171], [2.556, 7.418, 8.701], [0.798, 9.497, 13.639], [7.063, 1.432, 12.965], [2.048, 0.667, 7.874], [3.734, 3.728, 5.94], [1.346, 9.671, 9.79], [0.396, 8.59, 7.656], [4.088, 7.032, 8.35], [5.14, 9.681, 6.821], [4.251, 5.845, 7.263], [0.715, 8.295, 12.578], [7.161, 6.318, 13.958], [4.674, 1.36, 14.107], [0.312, 7.376, 10.103], [0.508, 5.582, 12.08], [7.866, 5.01, 7.551], [4.957, 4.532, 6.625], [5.914, 10.472, 8.023], [8.045, 0.084, 9.51], [1.022, 4.642, 8.514], [4.654, 8.32, 7.56], [4.603, 2.036, 10.507], [6.494, 8.761, 10.149], [7.579, 8.41, 7.852], [7.849, 2.363, 8.29], [5.865, 2.309, 13.539], [9.134, 9.117, 5.779], [2.977, 0.899, 12.264], [1.551, 3.405, 7.602], [6.896, 3.813, 10.026], [1.189, 8.236, 9.004], [8.961, 7.115, 12.096], [10.531, 7.097, 11.683], [6.666, 6.322, 11.387], [7.139, 3.821, 8.37], [4.945, 8.221, 12.106], [9.204, 5.132, 5.408], [3.099, 4.929, 10.838], [6.347, 9.361, 5.746], [3.873, 10.435, 6.148], [2.136, 5.061, 9.574], [7.798, 6.02, 12.501], [7.524, 7.031, 5.665], [6.264, 3.23, 14.882], [4.502, 4.522, 10.226], [2.306, 0.413, 6.29], [1.831, 1.778, 10.129], [7.704, 5.474, 6.003], [7.001, 9.549, 8.846], [0.225, 5.644, 5.796], [2.143, 3.384, 6.06], [7.676, 8.526, 6.226], [5.615, 3.677, 7.841], [6.231, 4.824, 5.596], [2.024, 1.841, 5.557], [4.842, 6.876, 9.721], [10.201, 1.148, 8.747], [0.423, 7.21, 5.34], [0.58, 5.734, 7.39], [1.295, 9.807, 5.624], [1.266, 4.502, 5.231], [0.193, 8.676, 6.064], [5.727, 7.55, 10.891], [5.504, 3.42, 10.778], [8.768, 1.521, 9.408], [5.532, 3.458, 12.414], [0.444, 9.739, 16.422], [3.126, 6.055, 11.928], [3.077, 1.992, 11.111], [9.42, 6.615, 21.566], [2.344, 6.616, 18.449], [7.671, 9.368, 23.34], [5.923, 8.079, 22.96], [7.573, 2.873, 18.531], [2.425, 4.095, 21.376], [1.145, 3.539, 17.347], [4.175, 1.685, 23.399], [5.315, 2.812, 17.239], [3.504, 5.051, 17.243], [10.447, 9.105, 15.014], [9.427, 2.836, 22.964], [0.672, 0.251, 21.866], [5.929, 4.087, 21.38], [0.676, 1.685, 23.393], [4.229, 5.899, 14.756], [4.153, 8.361, 19.316], [9.386, 7.938, 18.893], [9.421, 8.079, 22.958], [9.251, 3.98, 19.226], [4.168, 9.369, 23.334], [7.672, 6.927, 23.387], [4.533, 0.565, 19.723], [2.91, 2.611, 18.986], [9.371, 5.15, 17.518], [1.448, 8.71, 17.167], [7.672, 5.496, 21.86], [5.906, 7.017, 15.262], [7.603, -0.005, 19.786], [10.13, 2.15, 19.02], [4.753, 6.614, 18.325], [0.56, 5.033, 19.751], [2.351, 4.585, 18.968], [4.17, 6.929, 23.386], [4.172, 4.124, 23.332], [1.321, 1.683, 18.251], [8.089, 6.673, 18.049], [0.668, 9.37, 23.331], [4.171, 5.498, 21.86], [10.507, 4.295, 15.908], [1.226, 0.717, 16.407], [7.677, 1.683, 23.401], [4.173, 0.251, 21.872], [0.674, 4.126, 23.328], [4.601, 4.154, 15.834], [5.926, 9.338, 21.382], [2.423, 6.617, 21.562], [5.927, 2.833, 22.967], [2.425, 1.365, 21.578], [1.117, 5.891, 15.358], [5.922, 6.611, 21.57], [8.073, 0.932, 15.356], [2.42, 9.341, 21.376], [9.425, 4.09, 21.377], [2.426, 2.837, 22.962], [5.926, 1.362, 21.585], [5.781, 9.606, 19.196], [6.449, -0.035, 17.41], [9.423, 1.366, 21.58], [7.674, 0.248, 21.873], [4.255, 5.103, 19.712], [7.845, 5.41, 19.702], [6.476, 7.678, 18.8], [2.422, 8.081, 22.956], [6.138, 5.727, 16.934], [7.251, 2.379, 16.582], [0.672, 5.5, 21.854], [7.677, 4.124, 23.335], [9.417, 9.34, 21.38], [9.373, 9.83, 19.229], [7.441, 9.671, 15.946], [0.673, 6.93, 23.382], [9.857, 4.02, 11.164], [8.424, 4.517, 12.475], [9.123, 2.149, 10.902], [2.228, 5.069, 13.57], [0.238, 0.505, 13.351], [0.819, -0.071, 19.554], [5.295, 2.744, 19.398], [9.016, 2.011, 13.588], [2.342, 9.67, 14.176], [2.059, 8.481, 19.365], [3.101, 3.432, 14.87], [0.524, 3.279, 14.167], [8.78, 3.314, 15.688], [2.158, 1.584, 14.236], [5.959, 9.03, 14.787], [7.756, 7.736, 16.331], [2.476, 6.936, 16.435], [4.37, 9.83, 13.266], [4.319, 7.687, 16.669], [9.53, 10.045, 17.214]]}, "notes_on_the_results": {"known_limit": "Where our DFT code holds a lanthanide's 4f shell in the core, it uses pslibrary's PAW files with an added f projector. That projector was set by agreement with VASP, so a repeat in VASP isn't wholly independent. "}, "run_times": ["melt and quench of 2 cells with the learned potential PET-MAD, 64 runs (164 atoms): 2,870 to 5,125 s each on 4 vCPUs (AMD EPYC).", "r²SCAN relaxation in our DFT code, 128 runs (164 atoms): 122 to 1,159 s each on 16 vCPUs (AMD EPYC, Intel Xeon).", "HSE06 single point in our DFT code, 4 runs (164 atoms): 461 to 818 s each on 16 vCPUs (AMD EPYC, Intel Xeon)."]}